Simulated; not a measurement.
{"formula": "Mn3(PO4)2", "space_group": "P2_1/c", "property": "infrared spectrum", "method": {"name": "r²SCAN+U (U = 1.7 eV on Mn), from the harmonic vibrations at Γ and the Born charges, with those charges from Berry phases, and with the electronic permittivity in HSE06", "program": "dft", "known_error": "In our tests of r²SCAN on 200 measured infrared and Raman lines of 41 crystals, half of the frequencies were within 1.6% and nine in ten within 7%, soft ones worst, but no intensity was compared with a measurement; none of those tests was on a magnet."}, "notes": ["In our tests HSE06's electronic permittivity was 5% below the measured one in MnO, and 7 to 25% below PBEsol+U's in four oxides.", "By symmetry, the optical modes are 18Ag + 18Bg, seen in Raman spectra alone; and 20Au + 19Bu, seen in infrared spectra alone.", "The lines are at their harmonic, transverse frequencies. Stability away from Γ wasn't calculated. Intensities are areas, averaged over directions and for a mole of the formula as it's written. A relative one has the largest as 100, and is null where symmetry forbids the line. Brackets give the direction of the field that is absorbed. Only the main shares of the kinetic energy are given. A line with no motion named may still stretch bonds.", "The remaining notes are on the crystal's structure and ground state.", "In our tests on oxides of divalent Mn or Ni, the gap in r²SCAN with a U was mostly too narrow, by up to 1.8 eV.", "r²SCAN+U can choose the wrong magnetic order, or give one to a crystal that really has none."], "caution": "Some of these results are doubtful; see the notes after them.", "structure": {"cell": {"a": 5.254, "b": 6.685, "c": 9.979, "beta": 116.33}, "sites": [["Mn", "2a", 0, 0, 0], ["Mn", "4e", 0.2848, 0.1574, 0.3732], ["P", "4e", 0.3438, 0.6665, 0.3067], ["O", "4e", 0.1319, 0.7089, 0.1434], ["O", "4e", 0.2371, 0.0151, 0.8626], ["O", "4e", 0.3573, 0.1281, 0.1829], ["O", "4e", 0.3679, 0.6562, 0.9108]], "relaxed_in": "r²SCAN+U (U = 1.7 eV on Mn)", "starting_structure": "a measured one from the Crystallography Open Database"}, "values": {"infrared_active_lines": 39, "strongest_line_cm-1": 1012, "its_intensity_km_per_mol": 1725, "total_intensity_km_per_mol": 8550, "highest_polar_longitudinal_frequency_cm-1": 1128, "lines": [{"frequency_cm-1": 56, "symmetry": "Bu (⊥ b)", "relative_intensity": 2, "raman_active": false, "kinetic_energy": "O 49%, Mn 46%"}, {"frequency_cm-1": 86, "symmetry": "Au (∥ b)", "relative_intensity": 0, "raman_active": false, "kinetic_energy": "Mn 86%"}, {"frequency_cm-1": 90, "symmetry": "Bg", "relative_intensity": null, "raman_active": true, "kinetic_energy": "Mn 56%, O 31%"}, {"frequency_cm-1": 93, "symmetry": "Bu (⊥ b)", "relative_intensity": 0, "raman_active": false, "kinetic_energy": "Mn 89%"}, {"frequency_cm-1": 96, "symmetry": "Ag", "relative_intensity": null, "raman_active": true, "kinetic_energy": "Mn 66%, O 23%"}, {"frequency_cm-1": 102, "symmetry": "Au (∥ b)", "relative_intensity": 1, "raman_active": false, "kinetic_energy": "O 54%, Mn 36%"}, {"frequency_cm-1": 116, "symmetry": "Au (∥ b)", "relative_intensity": 5, "raman_active": false, "kinetic_energy": "Mn 75%, O 22%"}, {"frequency_cm-1": 124, "symmetry": "Ag", "relative_intensity": null, "raman_active": true, "kinetic_energy": "O 45%, Mn 37%, P 19%", "motion": "shifts PO₄ groups"}, {"frequency_cm-1": 130, "symmetry": "Bg", "relative_intensity": null, "raman_active": true, "kinetic_energy": "O 62%, Mn 31%"}, {"frequency_cm-1": 133, "symmetry": "Bg", "relative_intensity": null, "raman_active": true, "kinetic_energy": "O 51%, Mn 43%"}, {"frequency_cm-1": 142, "symmetry": "Bu (⊥ b)", "relative_intensity": 8, "raman_active": false, "kinetic_energy": "O 62%, Mn 36%"}, {"frequency_cm-1": 144, "symmetry": "Ag", "relative_intensity": null, "raman_active": true, "kinetic_energy": "Mn 47%, O 36%, P 17%"}, {"frequency_cm-1": 157, "symmetry": "Bu (⊥ b)", "relative_intensity": 3, "raman_active": false, "kinetic_energy": "O 53%, Mn 34%"}, {"frequency_cm-1": 157, "symmetry": "Au (∥ b)", "relative_intensity": 0, "raman_active": false, "kinetic_energy": "Mn 49%, O 35%, P 16%"}, {"frequency_cm-1": 166, "symmetry": "Au (∥ b)", "relative_intensity": 0, "raman_active": false, "kinetic_energy": "Mn 83%, O 15%"}, {"frequency_cm-1": 192, "symmetry": "Ag", "relative_intensity": null, "raman_active": true, "kinetic_energy": "O 68%, Mn 31%", "motion": "turns PO₄ groups"}, {"frequency_cm-1": 195, "symmetry": "Au (∥ b)", "relative_intensity": 5, "raman_active": false, "kinetic_energy": "O 69%, Mn 23%"}, {"frequency_cm-1": 196, "symmetry": "Bu (⊥ b)", "relative_intensity": 2, "raman_active": false, "kinetic_energy": "Mn 88%"}, {"frequency_cm-1": 202, "symmetry": "Bg", "relative_intensity": null, "raman_active": true, "kinetic_energy": "O 76%, Mn 19%", "motion": "turns PO₄ groups"}, {"frequency_cm-1": 202, "symmetry": "Ag", "relative_intensity": null, "raman_active": true, "kinetic_energy": "O 67%, P 17%, Mn 16%"}, {"frequency_cm-1": 210, "symmetry": "Bg", "relative_intensity": null, "raman_active": true, "kinetic_energy": "Mn 54%, O 33%"}, {"frequency_cm-1": 214, "symmetry": "Bu (⊥ b)", "relative_intensity": 2, "raman_active": false, "kinetic_energy": "Mn 72%, O 28%"}, {"frequency_cm-1": 226, "symmetry": "Au (∥ b)", "relative_intensity": 18, "raman_active": false, "kinetic_energy": "Mn 51%, O 44%"}, {"frequency_cm-1": 238, "symmetry": "Bu (⊥ b)", "relative_intensity": 24, "raman_active": false, "kinetic_energy": "O 44%, Mn 41%", "motion": "stretches Mn–O"}, {"frequency_cm-1": 240, "symmetry": "Ag", "relative_intensity": null, "raman_active": true, "kinetic_energy": "O 58%, Mn 27%", "motion": "stretches Mn–O"}, {"frequency_cm-1": 241, "symmetry": "Bg", "relative_intensity": null, "raman_active": true, "kinetic_energy": "O 50%, Mn 31%, P 18%", "motion": "shifts PO₄ groups"}, {"frequency_cm-1": 253, "symmetry": "Au (∥ b)", "relative_intensity": 3, "raman_active": false, "kinetic_energy": "O 48%, Mn 41%", "motion": "stretches Mn–O"}, {"frequency_cm-1": 254, "symmetry": "Bg", "relative_intensity": null, "raman_active": true, "kinetic_energy": "O 59%, P 27%", "motion": "shifts PO₄ groups"}, {"frequency_cm-1": 259, "symmetry": "Ag", "relative_intensity": null, "raman_active": true, "kinetic_energy": "O 56%, Mn 40%", "motion": "stretches Mn–O"}, {"frequency_cm-1": 260, "symmetry": "Au (∥ b)", "relative_intensity": 4, "raman_active": false, "kinetic_energy": "O 49%, Mn 42%"}, {"frequency_cm-1": 263, "symmetry": "Bu (⊥ b)", "relative_intensity": 10, "raman_active": false, "kinetic_energy": "Mn 46%, O 44%", "motion": "stretches Mn–O"}, {"frequency_cm-1": 280, "symmetry": "Ag", "relative_intensity": null, "raman_active": true, "kinetic_energy": "O 83%", "motion": "turns PO₄ groups"}, {"frequency_cm-1": 290, "symmetry": "Bg", "relative_intensity": null, "raman_active": true, "kinetic_energy": "O 56%, Mn 34%", "motion": "stretches Mn–O"}, {"frequency_cm-1": 293, "symmetry": "Bu (⊥ b)", "relative_intensity": 11, "raman_active": false, "kinetic_energy": "O 68%, Mn 26%", "motion": "stretches Mn–O"}, {"frequency_cm-1": 298, "symmetry": "Au (∥ b)", "relative_intensity": 1, "raman_active": false, "kinetic_energy": "O 65%, Mn 31%", "motion": "stretches Mn–O"}, {"frequency_cm-1": 330, "symmetry": "Bu (⊥ b)", "relative_intensity": 15, "raman_active": false, "kinetic_energy": "O 73%, Mn 20%", "motion": "turns PO₄ groups"}, {"frequency_cm-1": 332, "symmetry": "Au (∥ b)", "relative_intensity": 0, "raman_active": false, "kinetic_energy": "O 65%, Mn 22%", "motion": "stretches Mn–O"}, {"frequency_cm-1": 341, "symmetry": "Ag", "relative_intensity": null, "raman_active": true, "kinetic_energy": "O 74%, Mn 18%", "motion": "turns PO₄ groups"}, {"frequency_cm-1": 342, "symmetry": "Bg", "relative_intensity": null, "raman_active": true, "kinetic_energy": "O 84%", "motion": "turns PO₄ groups"}, {"frequency_cm-1": 409, "symmetry": "Au (∥ b)", "relative_intensity": 0, "raman_active": false, "kinetic_energy": "O 94%", "motion": "bends PO₄ groups"}, {"frequency_cm-1": 421, "symmetry": "Bu (⊥ b)", "relative_intensity": 2, "raman_active": false, "kinetic_energy": "O 95%", "motion": "bends PO₄ groups"}, {"frequency_cm-1": 422, "symmetry": "Ag", "relative_intensity": null, "raman_active": true, "kinetic_energy": "O 98%", "motion": "bends PO₄ groups"}, {"frequency_cm-1": 424, "symmetry": "Bg", "relative_intensity": null, "raman_active": true, "kinetic_energy": "O 97%", "motion": "bends PO₄ groups"}, {"frequency_cm-1": 458, "symmetry": "Ag", "relative_intensity": null, "raman_active": true, "kinetic_energy": "O 96%", "motion": "bends PO₄ groups"}, {"frequency_cm-1": 468, "symmetry": "Bg", "relative_intensity": null, "raman_active": true, "kinetic_energy": "O 95%", "motion": "bends PO₄ groups"}, {"frequency_cm-1": 474, "symmetry": "Au (∥ b)", "relative_intensity": 0, "raman_active": false, "kinetic_energy": "O 93%", "motion": "bends PO₄ groups"}, {"frequency_cm-1": 504, "symmetry": "Bu (⊥ b)", "relative_intensity": 2, "raman_active": false, "kinetic_energy": "O 96%", "motion": "bends PO₄ groups"}, {"frequency_cm-1": 544, "symmetry": "Au (∥ b)", "relative_intensity": 12, "raman_active": false, "kinetic_energy": "O 70%, P 28%", "motion": "bends PO₄ groups"}, {"frequency_cm-1": 545, "symmetry": "Ag", "relative_intensity": null, "raman_active": true, "kinetic_energy": "O 68%, P 31%", "motion": "bends PO₄ groups"}, {"frequency_cm-1": 563, "symmetry": "Bu (⊥ b)", "relative_intensity": 15, "raman_active": false, "kinetic_energy": "O 71%, P 27%", "motion": "bends PO₄ groups"}, {"frequency_cm-1": 569, "symmetry": "Bg", "relative_intensity": null, "raman_active": true, "kinetic_energy": "O 71%, P 28%", "motion": "bends PO₄ groups"}, {"frequency_cm-1": 570, "symmetry": "Bu (⊥ b)", "relative_intensity": 5, "raman_active": false, "kinetic_energy": "O 75%, P 22%", "motion": "bends PO₄ groups"}, {"frequency_cm-1": 572, "symmetry": "Bg", "relative_intensity": null, "raman_active": true, "kinetic_energy": "O 75%, P 23%", "motion": "bends PO₄ groups"}, {"frequency_cm-1": 574, "symmetry": "Ag", "relative_intensity": null, "raman_active": true, "kinetic_energy": "O 73%, P 26%", "motion": "bends PO₄ groups"}, {"frequency_cm-1": 581, "symmetry": "Au (∥ b)", "relative_intensity": 0, "raman_active": false, "kinetic_energy": "O 74%, P 24%", "motion": "bends PO₄ groups"}, {"frequency_cm-1": 591, "symmetry": "Bu (⊥ b)", "relative_intensity": 22, "raman_active": false, "kinetic_energy": "O 78%, P 21%", "motion": "bends PO₄ groups"}, {"frequency_cm-1": 599, "symmetry": "Ag", "relative_intensity": null, "raman_active": true, "kinetic_energy": "O 82%, P 18%", "motion": "bends PO₄ groups"}, {"frequency_cm-1": 612, "symmetry": "Bg", "relative_intensity": null, "raman_active": true, "kinetic_energy": "O 87%", "motion": "bends PO₄ groups"}, {"frequency_cm-1": 614, "symmetry": "Au (∥ b)", "relative_intensity": 3, "raman_active": false, "kinetic_energy": "O 84%", "motion": "bends PO₄ groups"}, {"frequency_cm-1": 942, "symmetry": "Bu (⊥ b)", "relative_intensity": 1, "raman_active": false, "kinetic_energy": "O 99%", "motion": "stretches P–O symmetrically"}, {"frequency_cm-1": 946, "symmetry": "Bg", "relative_intensity": null, "raman_active": true, "kinetic_energy": "O 99%", "motion": "stretches P–O symmetrically"}, {"frequency_cm-1": 949, "symmetry": "Au (∥ b)", "relative_intensity": 1, "raman_active": false, "kinetic_energy": "O 96%", "motion": "stretches P–O symmetrically"}, {"frequency_cm-1": 954, "symmetry": "Ag", "relative_intensity": null, "raman_active": true, "kinetic_energy": "O 96%", "motion": "stretches P–O symmetrically"}, {"frequency_cm-1": 985, "symmetry": "Au (∥ b)", "relative_intensity": 90, "raman_active": false, "kinetic_energy": "O 59%, P 41%", "motion": "stretches P–O antisymmetrically"}, {"frequency_cm-1": 997, "symmetry": "Bu (⊥ b)", "relative_intensity": 43, "raman_active": false, "kinetic_energy": "O 57%, P 43%", "motion": "stretches P–O antisymmetrically"}, {"frequency_cm-1": 1000, "symmetry": "Ag", "relative_intensity": null, "raman_active": true, "kinetic_energy": "O 61%, P 39%", "motion": "stretches P–O antisymmetrically"}, {"frequency_cm-1": 1006, "symmetry": "Au (∥ b)", "relative_intensity": 10, "raman_active": false, "kinetic_energy": "O 60%, P 40%", "motion": "stretches P–O antisymmetrically"}, {"frequency_cm-1": 1008, "symmetry": "Bg", "relative_intensity": null, "raman_active": true, "kinetic_energy": "O 58%, P 42%", "motion": "stretches P–O antisymmetrically"}, {"frequency_cm-1": 1008, "symmetry": "Ag", "relative_intensity": null, "raman_active": true, "kinetic_energy": "O 56%, P 44%", "motion": "stretches P–O antisymmetrically"}, {"frequency_cm-1": 1012, "symmetry": "Bu (⊥ b)", "relative_intensity": 100, "raman_active": false, "kinetic_energy": "O 56%, P 44%", "motion": "stretches P–O antisymmetrically"}, {"frequency_cm-1": 1033, "symmetry": "Ag", "relative_intensity": null, "raman_active": true, "kinetic_energy": "O 61%, P 39%", "motion": "stretches P–O antisymmetrically"}, {"frequency_cm-1": 1033, "symmetry": "Au (∥ b)", "relative_intensity": 12, "raman_active": false, "kinetic_energy": "O 57%, P 43%", "motion": "stretches P–O antisymmetrically"}, {"frequency_cm-1": 1048, "symmetry": "Bu (⊥ b)", "relative_intensity": 61, "raman_active": false, "kinetic_energy": "O 60%, P 40%", "motion": "stretches P–O antisymmetrically"}, {"frequency_cm-1": 1050, "symmetry": "Bg", "relative_intensity": null, "raman_active": true, "kinetic_energy": "O 60%, P 40%", "motion": "stretches P–O antisymmetrically"}, {"frequency_cm-1": 1121, "symmetry": "Bg", "relative_intensity": null, "raman_active": true, "kinetic_energy": "O 57%, P 43%", "motion": "stretches P–O antisymmetrically"}]}, "ground_state": {"method": "r²SCAN+U", "program": "dft", "energy_above_hull_meV_per_atom": 0, "magnetic_order": "ferrimagnetic", "kind_of_order_is_decided_in_this_method": false}, "notes_on_the_results": {"notes": ["The second strongest line, at 985 cm⁻¹, is 90% as strong as the strongest, so a small error could make them change places.", "The Born charges, as means over directions and each element's atoms, are 2.42 for Mn, 3.51 for P and −1.79 for O.", "The remaining notes are on the crystal's structure and ground state.", "The magnetic order is undecided, since the lowest states are too close to rank with confidence.", "The gap depends on the order: in r²SCAN+U and on the same k-points, another state, with opposed spins and no net moment, has a gap that is 0.24 eV wider."]}, "run_times": {"this_property": ["r²SCAN+U finite-difference Γ-point phonons with their ground state (26 atoms, 36 k-points, spin-polarised): 13 min on 16 vCPUs (AMD EPYC).", "r²SCAN+U single point with Berry-phase polarisation, 40 runs (26 atoms, 60 k-points, spin-polarised): 82 s to 2.9 min each on 16 vCPUs, summing to 83 min.", "HSE06 single point (26 atoms, 12 k-points, spin-polarised): 30 s on 16 vCPUs (AMD EPYC).", "HSE06 DFPT permittivity and Born charges with their ground state (26 atoms, 12 k-points, spin-polarised): 8.1 min on 32 vCPUs (AMD EPYC).", "Together these used 30 vCPU-hours."]}}